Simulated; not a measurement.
{"formula": "ScNb(PO4)2(SO4)", "space_group": "Cc", "property": "spin–orbit splittings at the band edges", "method": {"name": "r²SCAN with spin–orbit coupling", "program": "dft", "known_error": "In our tests on 11 semiconductors with no atom heavier than tellurium, r²SCAN's split-off energies were typically 5% under the measured ones (in Carrier and Wei, arXiv:cond-mat/0403409), while its gaps are usually too narrow, and its spin splittings have had only one test against measurement (Sakano et al., arXiv:1205.3005)."}, "notes": ["The bands, and so the gap, were made self-consistent with spin–orbit coupling, with no atom moved.", "Coordinates of k are in the reciprocal axes of the conventional cell.", "The remaining notes are on the crystal's structure and ground state.", "In a wide-gap oxide of Ti, V, Nb, Ta, Mo or W, the gap in r²SCAN is typically 0 to 15% below the measured edge of absorption, by our tests."], "structure": {"cell": {"a": 15.197, "b": 8.767, "c": 9.081, "beta": 124.87}, "sites": [["Sc", "4a", -0.0062, 0.2487, -0.0106], ["Nb", "4a", 0.2137, 0.2601, 0.6395], ["P", "4a", 0.1073, 0.469, 0.8155], ["P", "4a", 0.4616, 0.3885, 0.8085], ["S", "4a", 0.2469, 0.0957, 0.3241], ["O", "4a", 0.053, 0.3593, 0.8646], ["O", "4a", 0.034, 0.4347, 0.1552], ["O", "4a", 0.0663, 0.1876, 0.4713], ["O", "4a", 0.1502, 0.1646, 0.1742], ["O", "4a", 0.1876, 0.4266, 0.4808], ["O", "4a", 0.1824, 0.3759, 0.7799], ["O", "4a", 0.2559, 0.1194, 0.4941], ["O", "4a", 0.2425, 0.0734, 0.7972], ["O", "4a", 0.3395, 0.1546, 0.3338], ["O", "4a", 0.3653, 0.305, 0.7942], ["O", "4a", 0.459, 0.4455, 0.3451], ["O", "4a", 0.4521, 0.3606, 0.6375]], "relaxed_in": "r²SCAN", "starting_structure": "a calculated one from the Materials Project"}, "values": {"r²SCAN_gap_without_the_coupling_eV": 3.07, "r²SCAN_gap_with_the_coupling_eV": 3.06, "valence_top_at": "zone-boundary point k = (1, 0, 0)", "conduction_bottom_at": "zone-boundary point k = (1, 0, 0)", "valence_spin_splitting_meV": 0, "valence_spin_splitting_coefficient_α_eV_Å": "under 0.05", "conduction_spin_splitting_meV": 0, "conduction_spin_splitting_coefficient_α_eV_Å": "under 0.05"}, "ground_state": {"method": "r²SCAN", "program": "dft", "energy_above_hull_meV_per_atom": 29, "magnetic_order": "none"}, "notes_on_the_results": {"notes": ["Without the coupling, neither edge is a threefold level that lies clear of the other bands, so no split-off energy is given.", "Spins at the valence edge: the band's two branches lie within 1 meV of each other. Near the zone-boundary point k = (1, 0, 0) they have no splitting that is linear in k, or one with a coefficient under 0.05 eV Å.", "Spins at the conduction edge: the band's two branches lie within 1 meV of each other. Near the zone-boundary point k = (1, 0, 0) they have no splitting that is linear in k, or one with a coefficient under 0.05 eV Å. The fit gives about 0.017, which is too small to be resolved here."]}, "run_times": {"this_property": ["r²SCAN+SOC single point with band energies (34 atoms, 3×3×3 k-mesh, with a search for the band edges over many further k-points): 2.2 min on 16 vCPUs (AMD EPYC)."]}}